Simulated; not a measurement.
{"formula": "Ca2Ti2SnO8", "space_group": "C2/m", "property": "relaxed structure and formation energy", "method": {"name": "r²SCAN", "program": "dft", "known_error": "On oxides and halides in our tests, it missed measured formation enthalpies by 0.07 eV per atom and volumes by 1% on average. Its competing phases and elements may have used one too. Put on one zero, their energies agreed within 0.13 meV per atom in nine of ten, but about one magnetic run in fifty ended in another state."}, "notes": ["A learned potential took the relaxation's first steps, and DFT finished it. No distortion of lower symmetry was looked for, except any that an order of spins or orbitals brings, so the crystal may be unstable against one.", "The values with spin–orbit coupling rest on a further run, with no atom moved. All the others leave it out.", "The hull is built from a list of measured and predicted phases of these elements, in the same method. Most of those were relaxed by a learned potential and then loosely by DFT, which in a few left the potential's cell as it was.", "In our tests the cohesive energies of 22 transition metals missed by 0.4 eV per atom on average, and a compound carries its elements' errors in proportion.", "A label such as O1 counts that element's sites, in the structure's order.", "Our list of phases has no other structure of this formula, so none was compared.", "In a wide-gap oxide of Ti, V, Nb, Ta, Mo or W, the gap in r²SCAN is typically 0 to 15% below the measured edge of absorption, by our tests."], "structure": {"cell": {"a": 11.261, "b": 6.097, "c": 5.239, "beta": 111.3}, "sites": [["Ca", "4i", 0.2757, 0, 0.3326], ["Ti", "4g", 0, 0.269, 0], ["Sn", "2c", 0, 0, 0.5], ["O", "4i", 0.1008, 0, 0.9163], ["O", "4i", 0.3989, 0, 0.0527], ["O", "8j", 0.1064, 0.2267, 0.3835]], "relaxed_in": "r²SCAN", "before_relaxation": {"source": "a calculated one from the Open Quantum Materials Database", "space_group": "C2/m", "cell": {"a": 11.195, "b": 6.086, "c": 5.255, "beta": 111.35}, "sites": [["Ca", "4i", 0.2757, 0, 0.3321], ["Ti", "4g", 0, 0.2674, 0], ["Sn", "2c", 0, 0, 0.5], ["O", "4i", 0.1024, 0, 0.9186], ["O", "4i", 0.3958, 0, 0.051], ["O", "8j", 0.1081, 0.2282, 0.3856]]}}, "values": {"formation_energy_eV_per_atom": -3.042, "energy_above_hull_meV_per_atom": 41, "cohesive_energy_eV_per_atom": 6.08, "band_gap_eV": 3.45, "gap_is_direct": false, "least_direct_gap_eV": 3.59, "density_g_per_cm3": 4.19, "volume_Å3_per_atom": 12.89, "magnetic_order": "none", "formation_energy_with_spin_orbit_eV_per_atom": -3.04, "band_gap_with_spin_orbit_eV": 3.45, "least_direct_gap_with_spin_orbit_eV": 3.59, "dimensions_of_bonding": 3, "is_polar": false, "nearest_neighbours_Å": {"Ti–O": 1.89, "Sn–O": 2.06, "Ca–O": 2.31}, "neighbours": {"Ca": "6 O at 2.31 to 2.45 Å [CaO₆ trigonal prism]", "Ti": "6 O (2 at 1.89, 2 at 1.95 and 2 at 2.13 Å) [TiO₆ octahedron, uneven bonds, angles 79 to 99°]", "Sn": "6 O at 2.06 Å [SnO₆ octahedron, angles 81 to 99°]", "O1": "1 Sn at 2.06 Å, 2 Ti at 2.13 Å and 1 Ca at 2.35 Å", "O2": "2 Ti at 1.89 Å (96° apart) and 1 Ca at 2.36 Å", "O3": "1 Ti at 1.95 Å, 1 Sn at 2.06 Å and 2 Ca at 2.31 and 2.45 Å"}, "shortest_distances_of_other_pairs_Å": {"Ti–Ti": 2.82, "Ti–Sn": 3.09, "Ca–Ti": 3.38, "Ca–Sn": 3.52, "Ca–Ca": 3.67}, "lowest_mixture_of_other_formulas": [{"formula": "CaTiO3", "space_group": "Pnma", "share_of_atoms": 0.769, "formation_energy_eV_per_atom": -3.447, "structure_is_from": "the Materials Project"}, {"formula": "SnO2", "space_group": "P4_2/mnm", "share_of_atoms": 0.231, "formation_energy_eV_per_atom": -1.869, "structure_is_from": "the Materials Project"}], "energy_above_that_mixture_meV_per_atom": 41}, "notes_on_the_results": {"notes": ["Through its 6 O, Ca shares edges with 2 Ca, 2 Ti and 1 Sn, and corners with 4 Ti and 3 Sn. Through its 6 O, Ti shares edges with 2 Ca, 2 Ti and 2 Sn, and corners with 4 Ca. Through its 6 O, Sn shares edges with 2 Ca and 4 Ti, and corners with 6 Ca.", "The formation energy is relative to fcc Ca, ω-Ti (lower in r²SCAN than its usual form), grey Sn and O₂ molecules.", "No moments survive from a start with parallel spins.", "The band gap is indirect, from a point near k = (0.07, 0.49, 0.1) to the zone-boundary point k = (0, 0, 0.5). The least direct gap lies at a point near k = (0.12, 0, −0.37). Here k is in the reciprocal axes of the conventional cell."]}, "run_times": {"relaxation_and_ground_state": ["The learned potential PET-MAD, first guess at the structure, which DFT may not use (13 atoms): 10 s on 4 vCPUs (Intel Xeon).", "r²SCAN single point, 3 runs (13 atoms): from 8 s (48 k-points) to 25 s (216 k-points) on 4 vCPUs (AMD EPYC), summing to 48 s.", "r²SCAN relaxation (13 atoms, 60 k-points, 6 steps): 23 s on 4 vCPUs (AMD EPYC).", "r²SCAN single point with band energies (13 atoms, 60 k-points, bands at 116 k-points): 10 s on 16 vCPUs (AMD EPYC).", "r²SCAN single point with band energies (13 atoms, 60 k-points, bands at 50 k-points): 14 s on 4 vCPUs (AMD EPYC).", "r²SCAN+SOC single point with band energies (13 atoms, 48 k-points, bands at 12 k-points): 11 s on 16 vCPUs (AMD EPYC).", "Together these used 12 vCPU-minutes."]}}